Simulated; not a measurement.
{"formula": "Cs2ScGaS4", "space_group": "Fddd", "property": "spin–orbit splittings at the band edges", "method": {"name": "r²SCAN with spin–orbit coupling", "program": "dft", "known_error": "In our tests on 11 semiconductors with no atom heavier than tellurium, r²SCAN's split-off energies were typically 5% under the measured ones (in Carrier and Wei, arXiv:cond-mat/0403409), while its gaps are usually too narrow, and its spin splittings have had only one test against measurement (Sakano et al., arXiv:1205.3005)."}, "notes": ["The bands, and so the gap, were made self-consistent with spin–orbit coupling, with no atom moved.", "The crystal has an inversion, which with time reversal keeps every level twofold, so no band's spins are split.", "The remaining notes are on the crystal's structure and ground state.", "The gap in r²SCAN+rVV10 is typically 20 to 30% too narrow, by our tests."], "values": {"r²SCAN_gap_without_the_coupling_eV": 3.28, "r²SCAN_gap_with_the_coupling_eV": 3.28, "valence_top_at": "Γ", "conduction_bottom_at": "Γ", "valence_spin_splitting_meV": 0, "valence_spin_splitting_coefficient_α_eV_Å": 0, "conduction_spin_splitting_meV": 0, "conduction_spin_splitting_coefficient_α_eV_Å": 0}, "structure": {"origin_choice": 2, "cell": {"a": 5.927, "b": 13.844, "c": 24.885}, "sites": [["Cs", "16g", 0.125, 0.125, 0.3018], ["Sc", "8a", 0.125, 0.125, 0.125], ["Ga", "8b", 0.125, 0.125, 0.625], ["S", "32h", 0.1087, 0.2802, 0.8237]], "relaxed_in": "r²SCAN+rVV10", "starting_structure": "a calculated one from the Alexandria database"}, "ground_state": {"method": "r²SCAN+rVV10", "program": "dft", "energy_above_hull_meV_per_atom": 86, "magnetic_order": "none"}, "notes_on_the_results": {"notes": ["Without the coupling, neither edge is a threefold level that lies clear of the other bands, so no split-off energy is given."]}, "run_times": {"this_property": ["r²SCAN single point, 2 runs (16 atoms): 14 s (20 k-points) and 34 s (80 k-points) on 4 vCPUs (Intel Xeon).", "r²SCAN single point with band energies (16 atoms, 20 k-points, bands at 45 k-points): 21 s on 16 vCPUs (Intel Xeon).", "r²SCAN single point with band energies (16 atoms, 20 k-points, bands at 4 k-points): 15 s on 4 vCPUs (Intel Xeon).", "r²SCAN+SOC single point with band energies (16 atoms, 20 k-points, with a search for the band edges over many further k-points): 41 s on 16 vCPUs (Intel Xeon).", "Together these used 21 vCPU-minutes."]}}